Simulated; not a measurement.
{"formula": "BaGe2", "space_group": "I4_1/amd", "property": "relaxed structure and ground state", "method": {"name": "LAK", "program": "VASP 6.6.1", "in_general": "The crystal is relaxed with density functional theory in VASP, a plane-wave PAW code, using LAK, a meta-GGA functional, with spin. DFT starts from a learned potential's guess (PET-MAD or PET-OMat) where that lies near the starting structure, and from the starting structure too where the guess goes far. A few collinear magnetic orders are tried wherever a moment survives, and the relaxation keeps the starting symmetry unless such an order lowers it. All this is at 0 K, for perfectly ordered crystals, without zero-point energy, spin–orbit coupling, a Hubbard U or long-range dispersion forces. VASP gives the energies, forces and stresses, and our own optimiser moves the atoms and the cell, with the stress corrected for the finite cutoff."}, "structure": {"origin_choice": 2, "cell": {"a": 4.856, "c": 15.035}, "sites": [["Ba", "4a", 0, 0.75, 0.125], ["Ge", "8e", 0, 0.25, 0.2927]], "relaxed_in": "LAK", "starting_structure": "a measured one from the Crystallography Open Database", "before_relaxation": {"space_group": "I4_1/amd", "origin_choice": 2, "cell": {"a": 4.769, "c": 14.737}, "sites": [["Ba", "4a", 0, 0.75, 0.125], ["Ge", "8e", 0, 0.25, 0.2918]]}}, "values": {"volume_Å3_per_atom": 29.55, "density_g_per_cm3": 5.29, "formation_energy_eV_per_atom": -0.45, "band_gap_eV": 0.0, "magnetic_order": "none"}, "measured": ["Measured at an unlisted temperature: a = 4.769 Å and c = 14.737 Å (Zeitschrift für Naturforschung B 35, 397, 1980; COD 7221343). That crystal was made under high pressure. The relaxed volume is 5.8% larger. In the measured cell, the relaxed fractional coordinates put every atom within 0.02 Å of its measured place."], "notes_on_the_results": {"notes": ["Relaxed BaGe₂: space group I4_1/amd, 6 atoms in the primitive cell, 29.55 Å³ per atom, 5.29 g/cm³", "Neighbours: Ba has 12 Ge (4 at 3.50 and 8 at 3.65 Å). Ge has 3 Ge (1 at 2.48 and 2 at 2.75 Å) and 6 Ba (2 at 3.50 and 4 at 3.65 Å).", "Formation energy: −0.450 eV per atom, from bcc Ba (space group Im-3m) and Ge (space group Fd-3m).", "Magnetism: no moments survive from a start with parallel spins.", "Band gap (LAK): none, so it is a metal. The density of states at the Fermi level, averaged over about 0.1 eV, is 0.39 per eV per atom."]}, "run_times": {"this_calculation": ["VASP, LAK single point, 2 runs (6 atoms): 1.7 min (32 k-points, spin-polarised, light settings) and 3.7 min (256 k-points) on 4 vCPUs (AMD EPYC).", "The learned potential PET-OMat, finite-difference Hessian to precondition DFT's relaxation (6 atoms): 8 s on 4 vCPUs (Intel Xeon).", "VASP, LAK relaxation (6 atoms, 147 k-points, 4 steps): 6.6 min on 4 vCPUs (AMD EPYC).", "VASP, LAK single point with band energies (6 atoms, 243 k-points, bands at 87 k-points): 2.8 min on 16 vCPUs (AMD EPYC).", "Together these used 93 vCPU-minutes."]}}